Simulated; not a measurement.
{"formula": "CaWO4·2H2O", "space_group": "C2/c", "property": "relaxed structure and formation energy", "method": {"name": "r²SCAN+rVV10", "program": "dft", "known_error": "On layered crystals in our tests, it missed measured formation enthalpies by 0.08 eV per atom and volumes by 1.9% on average. Its competing phases and elements may have used any of our builds. Put on one zero, their energies agreed within 0.13 meV per atom in nine of ten, but about one magnetic run in fifty ended in another state."}, "notes": ["The values with spin–orbit coupling rest on a further run, with no atom moved. All the others leave it out.", "The hull is built from a list of measured and predicted phases of these elements, in the same method. Most of those were relaxed by a learned potential and then loosely by DFT, which in a few left the potential's cell as it was.", "In our tests the cohesive energies of 22 transition metals missed by 0.4 eV per atom on average, and a compound carries its elements' errors in proportion.", "The formation energy leaves out zero-point energy, which matters with so much hydrogen.", "A label such as O1 counts that element's sites, in the structure's order.", "The formation energy is relative to fcc Ca, bcc W, O₂ molecules and H₂ molecules.", "Our list of phases has no other structure of this formula, so none was compared.", "In a wide-gap oxide of Ti, V, Nb, Ta, Mo or W, the gap in r²SCAN+rVV10 is typically 0 to 15% below the measured edge of absorption, by our tests."], "structure": {"cell": {"a": 6.917, "b": 15.512, "c": 6.103, "beta": 121.79}, "sites": [["Ca", "4e", 0, 0.1811, 0.25], ["W", "4e", 0, 0.6651, 0.25], ["O", "8f", 0.1192, 0.2686, 0.6104], ["O", "8f", 0.2086, 0.0715, 0.5366], ["O", "8f", 0.2746, 0.1007, 0.0164], ["H", "8f", 0.221, 0.0091, 0.5222], ["H", "8f", 0.2364, 0.0812, 0.7095]], "relaxed_in": "r²SCAN+rVV10", "before_relaxation": {"source": "a calculated one from the Open Quantum Materials Database", "space_group": "C2/c", "cell": {"a": 6.573, "b": 15.455, "c": 5.796, "beta": 117.96}, "sites": [["Ca", "4e", 0, 0.1652, 0.25], ["W", "4e", 0, 0.6651, 0.25], ["O", "8f", 0.0954, 0.2667, 0.573], ["O", "8f", 0.2353, 0.068, 0.5634], ["O", "8f", 0.2495, 0.1029, 0.037], ["H", "8f", 0.2351, 0.0036, 0.5555], ["H", "8f", 0.2425, 0.0826, 0.7336]]}}, "values": {"formation_energy_eV_per_atom": -1.934, "energy_above_hull_meV_per_atom": 56, "cohesive_energy_eV_per_atom": 5.02, "band_gap_eV": 5.49, "gap_is_direct": true, "least_direct_gap_eV": 5.49, "density_g_per_cm3": 3.87, "volume_Å3_per_atom": 11.6, "magnetic_order": "none", "formation_energy_with_spin_orbit_eV_per_atom": -1.93, "band_gap_with_spin_orbit_eV": 5.47, "least_direct_gap_with_spin_orbit_eV": 5.47, "dimensions_of_bonding": 2, "is_polar": false, "nearest_neighbours_Å": {"O–H": 0.98, "W–O": 1.77, "Ca–O": 2.32}, "neighbours": {"Ca": "8 O (6 at 2.32 to 2.43 and 2 at 3.17 Å)", "W": "4 O (2 at 1.77 and 2 at 1.79 Å) [WO₄ tetrahedron]", "O1": "1 W at 1.79 Å and 2 Ca at 2.33 and 2.43 Å", "O2": "2 H at 0.98 Å (106° apart) and 1 Ca at 2.32 Å", "O3": "2 H at 1.75 and 1.77 Å (bonded to other atoms), 1 W at 1.77 Å and 1 Ca at 3.17 Å", "H1": "1 O at 0.98 Å, facing 1 O at 1.75 Å (O–H···O 174°)", "H2": "1 O at 0.98 Å, facing 1 O at 1.77 Å (O–H···O 177°)"}, "shortest_distances_of_other_pairs_Å": {"Ca–W": 3.47, "Ca–Ca": 3.84}, "lowest_mixture_of_other_formulas": [{"formula": "H2O", "space_group": "R-3", "share_of_atoms": 0.5, "formation_energy_eV_per_atom": -1.067, "structure_is_from": "the Materials Project"}, {"formula": "CaWO4", "space_group": "I4_1/a", "share_of_atoms": 0.5, "formation_energy_eV_per_atom": -2.913, "structure_is_from": "the Materials Project"}], "energy_above_that_mixture_meV_per_atom": 56}, "notes_on_the_results": {"notes": ["DFT reaches this structure both by itself and after a learned potential has taken the relaxation's first steps. No distortion of lower symmetry was looked for, except any that an order of spins or orbitals brings, so the crystal may be unstable against one.", "Through its 8 O, Ca shares edges with 2 Ca and 2 W, and corners with 2 W. Through its 4 O, W shares edges with 2 Ca, and corners with 2 Ca.", "The strongest bonds, judged by their lengths, form layers, and the shortest contact between those is O–H at 1.75 Å. Between atoms other than H it is O–O at 2.72 Å.", "No moments survive from a start with parallel spins.", "The band gap is direct, at Γ."]}, "run_times": {"relaxation_and_ground_state": ["The learned potential PET-MAD, first guess at the structure, which DFT may not use (24 atoms): 13 s on 4 vCPUs (AMD EPYC).", "r²SCAN+rVV10 single point, 2 runs (24 atoms, 40 k-points, spin-polarised): 7 to 10 s each on 16 vCPUs (Intel Xeon).", "r²SCAN+rVV10 single point (24 atoms, 24 k-points): 11 s on 4 vCPUs (Intel Xeon).", "r²SCAN+rVV10 relaxation, 4 runs (24 atoms): from 11 s (24 k-points, 9 steps) to 22 s (40 k-points, 11 steps) on 16 vCPUs (Intel Xeon), summing to 63 s.", "r²SCAN+rVV10 single point with band energies, 2 runs (24 atoms, 40 k-points): 8 s (bands at 20 k-points) and 12 s (bands at 64 k-points) on 16 vCPUs (Intel Xeon).", "r²SCAN+rVV10+SOC single point with band energies (24 atoms, 24 k-points, bands at 11 k-points): 13 s on 16 vCPUs (Intel Xeon).", "Together these used 32 vCPU-minutes."]}}